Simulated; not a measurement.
{"formula": "Li4Ba2GeSi", "space_group": "Pmm2", "property": "relaxed structure and formation energy", "method": {"name": "r²SCAN", "program": "dft", "known_error": "On alloys and other crystals with few anions or none in our tests, it missed measured formation enthalpies by 0.05 eV per atom and volumes by 1.5% on average. Its competing phases and elements may have used any of our builds. Put on one zero, their energies agreed within 0.13 meV per atom in nine of ten, but about one magnetic run in fifty ended in another state."}, "notes": ["A learned potential took the relaxation's first steps, and DFT finished it. No distortion of lower symmetry was looked for, except any that an order of spins or orbitals brings, so the crystal may be unstable against one.", "The hull is built from a list of measured and predicted phases of these elements, in the same method. Most of those were relaxed by a learned potential and then loosely by DFT, which in a few left the potential's cell as it was.", "A label such as Li1 counts that element's sites, in the structure's order.", "Our list of phases has no other structure of this formula, so none was compared."], "caution": "Some of these results are doubtful; see the notes after them.", "structure": {"cell": {"a": 4.678, "b": 6.729, "c": 6.327}, "sites": [["Li", "2g", 0, 0.1999, 0], ["Li", "2h", 0.5, 0.2989, 0.1768], ["Ba", "1a", 0, 0, 0.4946], ["Ba", "1d", 0.5, 0.5, 0.6838], ["Ge", "1b", 0, 0.5, 0.2826], ["Si", "1c", 0.5, 0, 0.8966]], "relaxed_in": "r²SCAN", "before_relaxation": {"source": "a calculated one from the Open Quantum Materials Database", "space_group": "Pmm2", "cell": {"a": 4.655, "b": 6.66, "c": 6.362}, "sites": [["Li", "2g", 0, 0.2028, 0], ["Li", "2h", 0.5, 0.2966, 0.1798], ["Ba", "1a", 0, 0, 0.4957], ["Ba", "1d", 0.5, 0.5, 0.6853], ["Ge", "1b", 0, 0.5, 0.2854], ["Si", "1c", 0.5, 0, 0.8953]]}}, "values": {"formation_energy_eV_per_atom": -0.407, "energy_above_hull_meV_per_atom": 0, "cohesive_energy_eV_per_atom": 2.77, "band_gap_eV": 0.0, "states_at_fermi_level_per_eV_per_atom": 0.08, "unenhanced_sommerfeld_coefficient_mJ_per_K2_per_mol_of_atoms": 0.19, "density_g_per_cm3": 3.36, "volume_Å3_per_atom": 24.9, "magnetic_order": "none", "dimensions_of_bonding": 3, "is_polar": true, "nearest_neighbours_Å": {"Li–Li": 2.68, "Li–Si": 2.68, "Li–Ge": 2.7, "Li–Ba": 3.4}, "neighbours": {"Li1": "3 Li (2 at 2.68 and 1 at 2.69 Å), 1 Ge at 2.70 Å, 2 Si at 2.78 Å and 4 Ba (1 at 3.41, 1 at 3.47 and 2 at 3.68 Å)", "Li2": "3 Li (2 at 2.68 and 1 at 2.71 Å), 1 Si at 2.68 Å, 2 Ge at 2.78 Å and 4 Ba (1 at 3.40, 1 at 3.48 and 2 at 3.68 Å)", "Ba1": "8 Li (2 at 3.41, 2 at 3.47 and 4 at 3.68 Å), 2 Si at 3.46 Å, 2 Ge at 3.62 Å and 4 Ba at 4.27 Å", "Ba2": "8 Li (2 at 3.40, 2 at 3.48 and 4 at 3.68 Å), 2 Ge at 3.45 Å, 2 Si at 3.62 Å and 4 Ba at 4.27 Å", "Ge": "6 Li (2 at 2.70 and 4 at 2.78 Å) and 4 Ba (2 at 3.45 and 2 at 3.62 Å)", "Si": "6 Li (2 at 2.68 and 4 at 2.78 Å) and 4 Ba (2 at 3.46 and 2 at 3.62 Å)"}, "lowest_mixture_of_other_formulas": [{"formula": "Li2BaGe", "space_group": "Pmmn", "share_of_atoms": 0.5, "formation_energy_eV_per_atom": -0.474, "structure_is_by_analogy": true}, {"formula": "Li2BaSi", "space_group": "Pmmn", "share_of_atoms": 0.5, "formation_energy_eV_per_atom": -0.34, "structure_is_from": "the Materials Project"}], "energy_above_that_mixture_meV_per_atom": 0}, "notes_on_the_results": {"notes": ["The states at the Fermi level are averaged over about 0.1 eV. Its bands overlap so little that this average may be what gives it most of them, so they and the Sommerfeld coefficient are only rough.", "The formation energy is relative to bcc Li, bcc Ba, diamond Ge and diamond Si.", "The relaxed crystal is itself among the listed phases, one from OQMD.", "No moments survive from a start with parallel spins.", "It has no gap, as the valence and conduction bands overlap, by at least 0.17 eV.", "Its bands, in r²SCAN, touch or overlap only slightly, and that functional can close a real gap."]}, "run_times": {"relaxation_and_ground_state": ["The learned potential PET-MAD, first guess at the structure, which DFT may not use (8 atoms): 12 s on 4 vCPUs (Intel Xeon).", "r²SCAN single point, 4 runs (8 atoms): from 13 s (160 k-points, light settings) to 28 s (480 k-points) on 4 vCPUs (Intel Xeon), summing to 81 s.", "r²SCAN relaxation (8 atoms, 200 k-points, 5 steps): 6 s on 16 vCPUs (AMD EPYC).", "r²SCAN single point with band energies, 2 runs (8 atoms, 240 k-points): 13 s (bands at 206 k-points) and 28 s (bands at 644 k-points) on 16 vCPUs (Intel Xeon).", "r²SCAN single point with band energies (8 atoms, 240 k-points, bands at 20 k-points): 21 s on 4 vCPUs (Intel Xeon).", "Together these used 20 vCPU-minutes."]}}